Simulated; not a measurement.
{"material": "amorphous Hf₀.₉Tb₀.₁O₁.₉₅ on monolayer WSe₂", "family": "amorphous insulators on monolayer channels", "design": {"channel": "WSe2", "host": "Hf", "guest": "Tb", "share": 0.1, "nitrogen": 0}, "what": "one cell of amorphous Hf₀.₉Tb₀.₁O₁.₉₅", "formula": "Hf32Tb4O70", "method": "Quenched from the melt with the learned potential PET-MAD, which also gave the vibrations, and relaxed with its cell in r²SCAN (our DFT code). The gap with vibrations is from one snapshot, so its difference from the gap at rest is noisy. A gap is at Γ. It passes over one filled level for every 20 anions, and up to as many empty ones that are spread over fewer than ten atoms. The optical permittivity is from r²SCAN in VASP.", "check_against_measurements": {"summary": "This method failed its check, against 20 barriers for holes by photoemission on MoS₂ and WS₂ of one or more layers. A change of insulator was 1.31 eV off (root mean square), where 0.5 was allowed and predicting no change gives 1.28. The values were 1.0 eV off, and the worst, one each of TiO₂ and ZnO, 2.5 eV. Three changes of channel on silica were 0.95 eV off, against 0.57. Six conduction edges by internal photoemission were from 0.4 eV too low to 1.4 eV too high. These figures are from before hydrogen was tethered to the anions in the melt. The channel's gap, which the barrier for electrons subtracts, is unchecked, as are the density, the permittivity and the bonds.", "properties": {}}, "known_limit": "Where our DFT code holds a lanthanide's 4f shell in the core, it uses pslibrary's PAW files with an added f projector. That projector was set by agreement with VASP, so a repeat in VASP isn't wholly independent.", "caveats": ["The learned potential treated Tb as Y. DFT has Tb with its 4f shell in the core, so the edges leave out any 4f levels.", "By our own rule, a cell is partly crystallised if its cations' strongest Bragg peak is over half a perfect crystal's. Glassy ones have 0.15 to 0.4 of it, and some lie between.", "The hybrid's gaps of these glasses can miss those of real films by about 2 eV either way. Silica's is 9.9 eV against a measured 8.9 (Afanas'ev and Stesmans, 2000)."], "quench_ps": 13.8, "partly_crystallised": false, "density_g_cm3": 8.668, "optical_permittivity_zz": 3.944, "gap_ev": {"r2scan": 4.664, "hse06": 5.716, "dielectric_dependent_pbe0": 6.508, "dielectric_dependent_pbe0_with_vibrations": 6.032}, "cations": {"Hf": {"anions_around": 6.438, "median_bond_angstrom": 2.099}, "Tb": {"anions_around": 6.75, "median_bond_angstrom": 2.341}}, "largest_force_left_ev_angstrom": 0.03, "structure_from_learned_potential": {"lattice_angstrom": [[11.293, 0.0, 0.0], [0.0, 11.293, 0.0], [0.0, 0.0, 11.293]], "sites_fractional": [["O", 0.2662, 0.5369, 0.9755], ["Hf", 0.677, 0.8691, 0.3447], ["Hf", 0.2665, 0.3088, 0.1338], ["Tb", 0.4761, 0.1849, 0.7872], ["Hf", 0.6354, 0.6574, 0.0971], ["Hf", 0.0898, 0.1134, 0.3431], ["O", 0.7897, 0.2359, 0.9282], ["O", 0.2521, 0.4371, 0.4757], ["O", 0.9457, 0.7583, 0.4925], ["O", 0.1338, 0.692, 0.6163], ["O", 0.9105, 0.3082, 0.2096], ["O", 0.5789, 0.4608, 0.8042], ["O", 0.1837, 0.9508, 0.9465], ["Hf", 0.9593, 0.6953, 0.3122], ["O", 0.816, 0.6388, 0.1072], ["Hf", 0.9456, 0.2542, 0.0342], ["Hf", 0.8601, 0.9488, 0.1385], ["Hf", 0.1188, 0.4417, 0.3531], ["Hf", 0.1978, 0.1396, 0.9204], ["Hf", 0.7846, 0.1963, 0.2967], ["O", 0.2559, 0.7478, 0.0794], ["O", 0.3204, 0.2922, 0.9332], ["O", 0.1729, 0.2009, 0.4875], ["O", 0.075, 0.4765, 0.7076], ["O", 0.141, 0.2724, 0.272], ["Hf", 0.1398, 0.6047, 0.1031], ["Hf", 0.8339, 0.4679, 0.187], ["O", 0.8407, 0.1283, 0.1215], ["O", 0.6681, 0.4585, 0.084], ["Tb", 0.9811, 0.9562, 0.8278], ["O", 0.8199, 0.5807, 0.3407], ["O", 0.4242, 0.4034, 0.1021], ["O", 0.9148, 0.7719, 0.7806], ["O", 0.6596, 0.7626, 0.714], ["O", 0.8804, 0.4194, 0.0116], ["Hf", 0.1714, 0.9116, 0.1204], ["O", 0.9402, 0.9441, 0.6187], ["Hf", 0.7191, 0.4024, 0.9227], ["Hf", 0.34, 0.2737, 0.4536], ["O", 0.7285, 0.0215, 0.2767], ["O", 0.4394, 0.2737, 0.6062], ["O", 0.7092, 0.1814, 0.4665], ["O", 0.6492, 0.1912, 0.6889], ["Hf", 0.4368, 0.4342, 0.9268], ["Hf", 0.3584, 0.7051, 0.9469], ["O", 0.6929, 0.7509, 0.9512], ["O", 0.1527, 0.957, 0.4323], ["O", 0.4939, 0.6368, 0.6156], ["O", 0.7204, 0.3794, 0.3127], ["Hf", 0.1658, 0.4259, 0.8562], ["O", 0.3207, 0.078, 0.8021], ["O", 0.3795, 0.2796, 0.2764], ["O", 0.2932, 0.942, 0.2391], ["O", 0.8301, 0.6172, 0.6237], ["O", 0.5159, 0.3847, 0.4158], ["O", 0.1501, 0.9317, 0.7157], ["O", 0.2211, 0.4804, 0.2065], ["Hf", 0.6611, 0.546, 0.4073], ["O", 0.5699, 0.5576, 0.258], ["Hf", 0.5321, 0.8111, 0.5775], ["Hf", 0.3409, 0.9463, 0.4063], ["O", 0.3261, 0.4644, 0.7752], ["O", 0.0873, 0.6114, 0.4101], ["O", 0.7201, 0.9689, 0.0204], ["Hf", 0.5382, 0.3695, 0.2323], ["O", 0.5653, 0.2923, 0.9389], ["O", 0.0161, 0.1196, 0.934], ["O", 0.3878, 0.1017, 0.4425], ["O", 0.9343, 0.8564, 0.0027], ["O", 0.3382, 0.8456, 0.5719], ["O", 0.074, 0.7583, 0.1904], ["Hf", 0.9992, 0.5781, 0.5748], ["Hf", 0.6685, 0.1418, 0.0221], ["Hf", 0.8814, 0.6875, 0.9363], ["O", 0.5051, 0.876, 0.4098], ["O", 0.1112, 0.3349, 0.0153], ["O", 0.9317, 0.1428, 0.3915], ["O", 0.7102, 0.9234, 0.5314], ["O", 0.2985, 0.7233, 0.7849], ["O", 0.7809, 0.5546, 0.8438], ["O", 0.2354, 0.1352, 0.0931], ["O", 0.7665, 0.9675, 0.7648], ["O", 0.0034, 0.5351, 0.2158], ["O", 0.9082, 0.1775, 0.6696], ["Hf", 0.6269, 0.8988, 0.8667], ["Hf", 0.0925, 0.86, 0.5679], ["Hf", 0.6065, 0.2981, 0.5491], ["Tb", 0.3029, 0.5902, 0.6313], ["O", 0.6256, 0.2188, 0.1791], ["O", 0.6784, 0.4576, 0.571], ["O", 0.4469, 0.8523, 0.9077], ["O", 0.9933, 0.4183, 0.4872], ["O", 0.6143, 0.792, 0.2006], ["O", 0.1464, 0.264, 0.7862], ["Hf", 0.7769, 0.0827, 0.6218], ["Hf", 0.8201, 0.8047, 0.6262], ["O", 0.0339, 0.0049, 0.1982], ["O", 0.6644, 0.7147, 0.4673], ["Hf", 0.3285, 0.9051, 0.7598], ["O", 0.8474, 0.832, 0.2772], ["Hf", 0.6642, 0.5811, 0.7037], ["Tb", 0.0529, 0.2809, 0.6184], ["O", 0.5043, 0.935, 0.7047], ["O", 0.4972, 0.6041, 0.9849], ["O", 0.5606, 0.063, 0.9062], ["O", 0.0379, 0.6004, 0.9583]]}, "structure_after_r2scan": {"lattice_angstrom": [[11.222, 0.072, -0.156], [0.072, 11.486, -0.057], [-0.156, -0.057, 11.101]], "sites_fractional": [["O", 0.2694, 0.5341, 0.9686], ["Hf", 0.6761, 0.8823, 0.3422], ["Hf", 0.2788, 0.3115, 0.1405], ["Tb", 0.4702, 0.1889, 0.7857], ["Hf", 0.6355, 0.665, 0.1033], ["Hf", 0.1067, 0.1062, 0.3571], ["O", 0.7939, 0.2382, 0.9314], ["O", 0.2423, 0.4287, 0.4725], ["O", 0.9414, 0.7502, 0.4915], ["O", 0.1313, 0.6784, 0.62], ["O", 0.9336, 0.3197, 0.2254], ["O", 0.5761, 0.4654, 0.8053], ["O", 0.1809, 0.9561, 0.9423], ["Hf", 0.9514, 0.6931, 0.3081], ["O", 0.8171, 0.643, 0.1202], ["Hf", 0.9534, 0.2582, 0.0412], ["Hf", 0.8665, 0.9614, 0.147], ["Hf", 0.0974, 0.4337, 0.3426], ["Hf", 0.2014, 0.1406, 0.9235], ["Hf", 0.7986, 0.2046, 0.3061], ["O", 0.235, 0.7418, 0.0508], ["O", 0.3273, 0.2941, 0.9235], ["O", 0.1655, 0.1937, 0.5146], ["O", 0.057, 0.4663, 0.7099], ["O", 0.1663, 0.2665, 0.2923], ["Hf", 0.1394, 0.5978, 0.0988], ["Hf", 0.8317, 0.4691, 0.1918], ["O", 0.8479, 0.1407, 0.1313], ["O", 0.6699, 0.4607, 0.0846], ["Tb", 0.9813, 0.966, 0.8215], ["O", 0.8232, 0.5771, 0.3524], ["O", 0.4288, 0.4076, 0.1035], ["O", 0.9076, 0.777, 0.7865], ["O", 0.6533, 0.7649, 0.7144], ["O", 0.8814, 0.4177, 0.0181], ["Hf", 0.1497, 0.8935, 0.1073], ["O", 0.9405, 0.9321, 0.6166], ["Hf", 0.7208, 0.4029, 0.9234], ["Hf", 0.3165, 0.268, 0.4468], ["O", 0.7395, 0.0312, 0.2819], ["O", 0.4389, 0.253, 0.5829], ["O", 0.7138, 0.1886, 0.4716], ["O", 0.6493, 0.2, 0.6937], ["Hf", 0.437, 0.4367, 0.9251], ["Hf", 0.3591, 0.7039, 0.9392], ["O", 0.6959, 0.7592, 0.9572], ["O", 0.1439, 0.9382, 0.4289], ["O", 0.5081, 0.6305, 0.5878], ["O", 0.7299, 0.3793, 0.3174], ["Hf", 0.1673, 0.4192, 0.8486], ["O", 0.3197, 0.0758, 0.8001], ["O", 0.3988, 0.2866, 0.2846], ["O", 0.2855, 0.8985, 0.2222], ["O", 0.8225, 0.62, 0.6222], ["O", 0.5317, 0.4137, 0.4206], ["O", 0.1527, 0.9211, 0.7126], ["O", 0.2171, 0.474, 0.208], ["Hf", 0.6619, 0.5552, 0.4239], ["O", 0.5851, 0.5669, 0.2604], ["Hf", 0.5294, 0.8125, 0.5697], ["Hf", 0.328, 0.9296, 0.3875], ["O", 0.3238, 0.4611, 0.7624], ["O", 0.0813, 0.6015, 0.4099], ["O", 0.7299, 0.9784, 0.0205], ["Hf", 0.5488, 0.3784, 0.2369], ["O", 0.5695, 0.2952, 0.9379], ["O", 0.02, 0.1239, 0.9431], ["O", 0.3112, 0.0943, 0.3834], ["O", 0.9517, 0.8624, 0.0155], ["O", 0.3389, 0.8329, 0.5576], ["O", 0.0755, 0.7461, 0.1935], ["Hf", 0.9925, 0.5711, 0.5717], ["Hf", 0.6717, 0.149, 0.0234], ["Hf", 0.8803, 0.6967, 0.942], ["O", 0.5053, 0.9005, 0.4091], ["O", 0.118, 0.3376, 0.0165], ["O", 0.9457, 0.1512, 0.4035], ["O", 0.7082, 0.9314, 0.5329], ["O", 0.3183, 0.7191, 0.7695], ["O", 0.78, 0.5597, 0.8548], ["O", 0.252, 0.1454, 0.0941], ["O", 0.7611, 0.9671, 0.7675], ["O", 0.001, 0.536, 0.2107], ["O", 0.9136, 0.1473, 0.6928], ["Hf", 0.6254, 0.9034, 0.8702], ["Hf", 0.0906, 0.8443, 0.5665], ["Hf", 0.6068, 0.3039, 0.5476], ["Tb", 0.3086, 0.5847, 0.6137], ["O", 0.6319, 0.2263, 0.1816], ["O", 0.6893, 0.4525, 0.5866], ["O", 0.4442, 0.8537, 0.9111], ["O", 0.982, 0.4135, 0.4833], ["O", 0.6051, 0.803, 0.1984], ["O", 0.1415, 0.2594, 0.7855], ["Hf", 0.7678, 0.0824, 0.6294], ["Hf", 0.8154, 0.8047, 0.6233], ["O", 0.0404, 0.0086, 0.2037], ["O", 0.6693, 0.7322, 0.4598], ["Hf", 0.3308, 0.9058, 0.7592], ["O", 0.8458, 0.8365, 0.2748], ["Hf", 0.6654, 0.5846, 0.7106], ["Tb", 0.0304, 0.2739, 0.6199], ["O", 0.5009, 0.9359, 0.7011], ["O", 0.4989, 0.6074, 0.9879], ["O", 0.5589, 0.0668, 0.9078], ["O", 0.0294, 0.5989, 0.9577]]}, "run_times": ["r²SCAN and HSE06 on the channel in our DFT code, 2 runs (3 to 12 atoms): 24 to 45 s each on 16 vCPUs (AMD EPYC, Intel Xeon).", "melt, quench and vibrations of the glass with PET-MAD, 6 runs (106 atoms): 984 to 2,112 s each on 4 vCPUs (AMD EPYC, Intel Xeon).", "r²SCAN relaxation of the glass in our DFT code, 6 runs (106 atoms): 110 to 734 s each on 16 vCPUs (AMD EPYC).", "levels of the glass in our DFT code, once with HSE06 and twice with dielectric-dependent PBE0, 6 runs (106 atoms): 487 to 1,004 s each on 16 vCPUs (AMD EPYC, Intel Xeon).", "melt and quench of the film with PET-MAD, 16 runs (130 atoms): 1,144 to 5,688 s each on 4 vCPUs (AMD EPYC, Intel Xeon).", "relaxation of the sheet on the film with PET-MAD and D3, 16 runs (166 atoms): 250 to 602 s each on 4 vCPUs (AMD EPYC, Intel Xeon).", "r²SCAN+rVV10 relaxation of the stack in our DFT code, 16 runs (166 atoms): 117 to 175 s each on 16 vCPUs (AMD EPYC, Intel Xeon)."]}